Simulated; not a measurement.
{"formula": "MnAl3", "space_group": "Pmmn", "property": "magnetic ground state among collinear orders", "method": {"name": "r²SCAN", "program": "dft", "known_error": "On metals of V to Ni other than oxides and halides in our tests, it told rightly whether a magnet has a net moment or is an antiferromagnet in 82 of 96, made strong magnets' net moments 14% too large on average, and gave moments to 13 of 22 that have no magnetic order. Its competing phases and elements may have used any of our builds. Put on one zero, their energies agreed within 0.13 meV per atom in nine of ten, but about one magnetic run in fifty ended in another state."}, "notes": ["The moments are spins alone, and a site's is that within a sphere whose radius is about 0.4 of its atom's shortest bond.", "A label such as Al1 counts that element's sites, in the structure's order.", "Plain r²SCAN's moments in the antiferromagnetic metals that we tested were about right where the measured ones are large, but 1 to 2 μB too high where those are about 2 μB or less. Plain r²SCAN also gives moments, small or large, to many metals that have no magnetic order."], "caution": "Some of these results are doubtful; see the notes after them.", "structure": {"origin_choice": 2, "cell": {"a": 4.583, "b": 5.268, "c": 4.754}, "sites": [["Mn", "2a", 0.25, 0.25, 0.1501], ["Al", "2b", 0.25, 0.75, 0.1459], ["Al", "4e", 0.25, 0.0009, 0.6585]], "relaxed_in": "r²SCAN", "starting_structure": "a calculated one from the Alexandria database"}, "values": {"magnetic_order": "antiferromagnetic", "kind_of_order_is_decided_in_this_method": true, "net_moment_μB_per_formula_unit": 0.0, "site_moments_μB": {"Mn": [2.8, -2.8], "Al1": [0.06, -0.06]}, "list_of_orders": [{"order": "the ground state's order (spins opposed in none of the Mn–Mn pairs at 3.75 Å, none at 4.52 Å and all at 4.74 Å)", "energy_meV_per_magnetic_atom": -67}, {"order": "parallel spins", "energy_meV_per_magnetic_atom": 0}, {"order": "spins opposed in half of the Mn–Mn pairs at 3.75 Å, all at 4.52 Å and none at 4.74 Å", "energy_meV_per_magnetic_atom": 61}, {"order": "spins opposed in half of the Mn–Mn pairs at 3.75 Å, all at 4.52 Å and all at 4.74 Å", "energy_meV_per_magnetic_atom": 96}, {"order": "spins opposed in all of the Mn–Mn pairs at 3.75 Å, none at 4.52 Å and all at 4.74 Å", "energy_meV_per_magnetic_atom": 275}]}, "ground_state": {"method": "r²SCAN", "program": "dft", "energy_above_hull_meV_per_atom": 20}, "notes_on_the_results": {"notes": ["By their coarse meshes of k-points, the list's energies can be several meV off.", "Another structure of this formula, one built by analogy with a form of CrAl₃, in space group I4/mmm, lies 16 meV per atom below the crystal.", "Spins are parallel out to 4.58 Å, and opposed in all of the Mn–Mn pairs at 4.75 Å and in all at 4.82 Å. The spins form (001) layers 1.4 to 3.3 Å apart, two up and two down.", "This is the lowest state found from 16 collinear starts. The list's distances and energies, per Mn, are from rougher runs with fewer k-points, on the structure relaxed from parallel spins. With the two compared states relaxed and with the full k-points, this state lies 76 meV per Mn below parallel spins. The list leaves out further states, from +103 up."]}}